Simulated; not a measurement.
{"formula": "Ca2Pt4Sn3Bi", "space_group": "P-4m2", "property": "relaxed structure and formation energy", "method": {"name": "r²SCAN", "program": "dft", "known_error": "On alloys and other crystals with few anions or none in our tests, it missed measured formation enthalpies by 0.05 eV per atom and volumes by 1.5% on average. Its competing phases and elements may have used any of our builds. Put on one zero, their energies agreed within 0.13 meV per atom in nine of ten, but about one magnetic run in fifty ended in another state."}, "notes": ["A learned potential took the relaxation's first steps, and DFT finished it. No distortion of lower symmetry was looked for, except any that an order of spins or orbitals brings, so the crystal may be unstable against one.", "The values with spin–orbit coupling rest on a further run, with no atom moved. All the others leave it out. In our tests on four compounds of Pb, formation energies lay 0.12 eV per atom below measured enthalpies on average without the coupling, and 0.03 below with it.", "The hull is built from a list of measured and predicted phases of these elements, in the same method. Most of those were relaxed by a learned potential and then loosely by DFT, which in a few left the potential's cell as it was.", "In our tests the cohesive energies of 22 transition metals missed by 0.4 eV per atom on average, and a compound carries its elements' errors in proportion.", "Without spin–orbit coupling, which lowers free atoms of Tl, Pb, Bi and Po, the cohesive energy is too high.", "The states at the Fermi level are averaged over about 0.1 eV.", "A label such as Pt1 counts that element's sites, in the structure's order.", "Our list of phases has no other structure of this formula, so none was compared.", "r²SCAN puts grey tin, the reference for Sn, about 0.1 eV per atom too far below white tin, the metal (against the real difference in Mehl et al., arXiv:2010.07168). So a metal's formation energy can be about 0.1 eV too high for each Sn atom, as our fit to measured intermetallics also finds, with a wide scatter. That changes its energy above the hull only where elemental Sn is a competing phase."], "structure": {"cell": {"a": 4.661, "c": 10.651}, "sites": [["Ca", "2g", 0, 0.5, 0.2323], ["Pt", "1a", 0, 0, 0], ["Pt", "1b", 0.5, 0.5, 0], ["Pt", "2g", 0, 0.5, 0.6363], ["Sn", "1c", 0.5, 0.5, 0.5], ["Sn", "2g", 0, 0.5, 0.8792], ["Bi", "1d", 0, 0, 0.5]], "relaxed_in": "r²SCAN", "before_relaxation": {"source": "a calculated one from the Alexandria database", "space_group": "P-4m2", "cell": {"a": 4.661, "c": 10.902}, "sites": [["Ca", "2g", 0, 0.5, 0.2303], ["Pt", "1a", 0, 0, 0], ["Pt", "1b", 0.5, 0.5, 0], ["Pt", "2g", 0, 0.5, 0.6396], ["Sn", "1c", 0.5, 0.5, 0.5], ["Sn", "2g", 0, 0.5, 0.8783], ["Bi", "1d", 0, 0, 0.5]]}}, "values": {"formation_energy_eV_per_atom": -0.707, "energy_above_hull_meV_per_atom": 97, "cohesive_energy_eV_per_atom": 4.6, "band_gap_eV": 0.0, "states_at_fermi_level_per_eV_per_atom": 0.43, "unenhanced_sommerfeld_coefficient_mJ_per_K2_per_mol_of_atoms": 1.02, "density_g_per_cm3": 10.23, "volume_Å3_per_atom": 23.14, "magnetic_order": "none", "formation_energy_with_spin_orbit_eV_per_atom": -0.66, "band_gap_with_spin_orbit_eV": 0.0, "states_at_fermi_level_with_spin_orbit_per_eV_per_atom": 0.43, "dimensions_of_bonding": 3, "is_polar": false, "nearest_neighbours_Å": {"Pt–Sn": 2.59, "Pt–Bi": 2.75, "Ca–Pt": 3.4}, "neighbours": {"Ca": "8 Pt (4 at 3.40 and 4 at 3.58 Å), 7 Sn (4 at 3.50, 2 at 3.68 and 1 at 3.76 Å) and 2 Bi at 3.68 Å", "Pt1 and Pt2": "4 Sn at 2.66 Å, 4 Pt at 3.30 Å and 4 Ca at 3.40 Å", "Pt3": "3 Sn (1 at 2.59 and 2 at 2.75 Å), 2 Bi at 2.75 Å and 4 Ca at 3.58 Å", "Sn1": "4 Pt at 2.75 Å, 4 Bi at 3.30 Å and 4 Ca at 3.68 Å [distorted cuboctahedron]", "Sn2": "5 Pt (1 at 2.59 and 4 at 2.66 Å) and 4 Ca at 3.50 Å [1 more Ca at 3.76 Å]", "Bi": "4 Pt at 2.75 Å, 4 Sn at 3.30 Å and 4 Ca at 3.68 Å [distorted cuboctahedron]"}, "lowest_mixture_of_other_formulas": [{"formula": "PtSn", "space_group": "P6_3/mmc", "share_of_atoms": 0.4, "formation_energy_eV_per_atom": -0.607, "structure_is_from": "the Materials Project"}, {"formula": "CaPtBi", "space_group": "Pnma", "share_of_atoms": 0.3, "formation_energy_eV_per_atom": -0.868, "structure_is_by_analogy": true}, {"formula": "CaPtSn", "space_group": "Pnma", "share_of_atoms": 0.3, "formation_energy_eV_per_atom": -1.0, "structure_is_from": "the Materials Project"}], "energy_above_that_mixture_meV_per_atom": 97}, "notes_on_the_results": {"notes": ["The formation energy is relative to fcc Ca, fcc Pt, grey Sn and rhombohedral Bi.", "No lower state came from starting with parallel spins."]}, "run_times": {"relaxation_and_ground_state": ["The learned potential PET-MAD, first guess at the structure, which DFT may not use (10 atoms): 13 s on 4 vCPUs (AMD EPYC).", "r²SCAN single point, 5 runs (10 atoms): from 22 s (144 k-points, spin-polarised, light settings) to 58 s (384 k-points) on 4 vCPUs (Intel Xeon), summing to 2.9 min.", "r²SCAN relaxation (10 atoms, 192 k-points, 5 steps): 7 s on 16 vCPUs (AMD EPYC).", "r²SCAN single point with band energies (10 atoms, 196 k-points, bands at 121 k-points): 25 s on 16 vCPUs (Intel Xeon).", "r²SCAN single point with density of states (10 atoms, 147 k-points, 1,176-point k-mesh for the density of states): 11 s on 16 vCPUs (AMD EPYC).", "r²SCAN+SOC single point with density of states (10 atoms, 147 k-points, 1,176-point k-mesh for the density of states): 59 s on 16 vCPUs (Intel Xeon).", "Together these used 40 vCPU-minutes."]}}